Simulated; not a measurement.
{"formula": "In5Bi", "space_group": "C2/m", "property": "relaxed structure and formation energy", "method": {"name": "r²SCAN", "program": "dft", "known_error": "On alloys and other crystals with few anions or none in our tests, it missed measured formation enthalpies by 0.05 eV per atom and volumes by 1.5% on average. Its competing phases and elements may have used any of our builds. Put on one zero, their energies agreed within 0.13 meV per atom in nine of ten, but about one magnetic run in fifty ended in another state."}, "notes": ["DFT took every step of the relaxation. No distortion of lower symmetry was looked for, except any that an order of spins or orbitals brings, so the crystal may be unstable against one.", "The hull is built from a list of measured and predicted phases of these elements, in the same method. Most of those were relaxed by a learned potential and then loosely by DFT, which in a few left the potential's cell as it was.", "Without spin–orbit coupling, which lowers free atoms of Tl, Pb, Bi and Po, the cohesive energy is too high.", "The states at the Fermi level are averaged over about 0.1 eV.", "A label such as In1 counts that element's sites, in the structure's order."], "caution": "Some of these results are doubtful; see the notes after them.", "values": {"formation_energy_eV_per_atom": 0.012, "energy_above_hull_meV_per_atom": 54, "cohesive_energy_eV_per_atom": 2.37, "band_gap_eV": 0.0, "states_at_fermi_level_per_eV_per_atom": 0.49, "unenhanced_sommerfeld_coefficient_mJ_per_K2_per_mol_of_atoms": 1.16, "density_g_per_cm3": 7.72, "volume_Å3_per_atom": 28.06, "magnetic_order": "none", "formation_energy_with_spin_orbit_eV_per_atom": 0.008, "band_gap_with_spin_orbit_eV": 0.0, "states_at_fermi_level_with_spin_orbit_per_eV_per_atom": 0.48, "dimensions_of_bonding": 3, "is_polar": false, "nearest_neighbours_Å": {"In–Bi": 3.08, "In–In": 3.08}, "neighbours": {"In1": "2 Bi at 3.08 Å and 6 In (2 at 3.18 and 4 at 3.26 Å)", "In2": "6 In at 3.08 to 3.30 Å and 2 Bi at 3.30 Å", "In3": "7 In at 3.08 to 3.29 Å and 1 Bi at 3.27 Å", "Bi": "8 In (2 at 3.08, 2 at 3.27 and 4 at 3.30 Å) [hexagonal bipyramid]"}, "lowest_mixture_of_other_formulas": [{"formula": "In", "space_group": "Cmce", "share_of_atoms": 0.667, "formation_energy_eV_per_atom": -0.019, "lies_below_the_elements_reference": true, "structure_is_by_analogy": true}, {"formula": "InBi", "space_group": "F-43m", "share_of_atoms": 0.333, "formation_energy_eV_per_atom": -0.087, "structure_is_from": "the Materials Project"}], "energy_above_that_mixture_meV_per_atom": 54}, "structure": {"cell": {"a": 10.648, "b": 5.717, "c": 6.164, "beta": 116.2}, "sites": [["In", "2a", 0, 0, 0], ["In", "4i", 0.3297, 0, 0.3264], ["In", "4i", 0.3389, 0, 0.8325], ["Bi", "2c", 0, 0, 0.5]], "relaxed_in": "r²SCAN", "before_relaxation": {"source": "a calculated one from the Alexandria database", "space_group": "C2/m", "cell": {"a": 10.58, "b": 5.654, "c": 6.774, "beta": 122.76}, "sites": [["In", "2a", 0, 0, 0], ["In", "4i", 0.3295, 0, 0.4867], ["In", "4i", 0.3369, 0, 0.9972], ["Bi", "2c", 0, 0, 0.5]]}}, "notes_on_the_results": {"notes": ["The values with spin–orbit coupling rest on a further run, with no atom moved. All the others leave it out. The coupling's change in the states at the Fermi level is only rough, above all near a band's edge, since its tetrahedra aren't corrected for the bands' curvature.", "The crystal's relaxation moved far from the starting structure.", "Started from a learned potential's guess instead, DFT relaxes the crystal into another form, which isn't clearly lower.", "The formation energy is relative to tetragonal In and rhombohedral Bi.", "The InBi in the mixture lies 63 meV per atom below a measured form, which is in space group P4/nmm (COD 9008957).", "Another structure of this formula, one from Alexandria in space group Cmmm, lies 17 meV per atom above the crystal.", "No moments survive from a start with parallel spins."]}, "run_times": {"relaxation_and_ground_state": ["The learned potential PET-MAD, first guess at the structure, which DFT may not use (6 atoms): 11 s on 4 vCPUs (Intel Xeon).", "r²SCAN single point, 8 runs (6 atoms): from 8 s (48 k-points, spin-polarised) to 22 s (525 k-points) on 4 vCPUs (Intel Xeon), summing to 1.9 min.", "r²SCAN relaxation, 5 runs (6 atoms): from 5 s (245 k-points, 2 steps) to 27 s (560 k-points, 8 steps) on 16 vCPUs, summing to 68 s.", "r²SCAN relaxation, 2 runs (6 atoms): 19 s (120 k-points, 6 steps) and 24 s (100 k-points, 10 steps) on 4 vCPUs (Intel Xeon).", "r²SCAN single point with band energies (6 atoms, 288 k-points, bands at 375 k-points): 9 s on 16 vCPUs (Intel Xeon).", "r²SCAN single point with density of states (6 atoms, 5×5×5 k-mesh, 10×10×10 k-mesh for the density of states): 5 s on 16 vCPUs (AMD EPYC).", "r²SCAN+SOC single point with density of states (6 atoms, 5×5×5 k-mesh, 10×10×10 k-mesh for the density of states): 24 s on 16 vCPUs (Intel Xeon).", "Together these used 39 vCPU-minutes."]}}